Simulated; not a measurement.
{"formula": "C5H3NO3S", "space_group": "Pna2_1", "property": "orbital make-up of the electronic states", "method": {"name": "r²SCAN+rVV10, with Löwdin's projections of the states", "program": "our DFT code", "known_error": "In our tests on 61 crystals, our DFT code and VASP agreed within 0.05 eV on a centre and 1 point on a share nine times in ten, but another choice of orbitals often changes a share by 10 to 60% of itself, and typically moves a centre by 0.1 eV, or by 0.3 for an early metal's d and 0.7 for a metal's p."}, "notes": ["Our DFT code projects the states on free atoms' orbitals, made orthogonal by Löwdin's method, and our own script averages over energy, so counts and shares are approximate.", "A shell's centre is the mean energy of the middle 80% of its filled states, over all its element's atoms, and its marks are the means around their 10% and 90% points. Its count includes its share of the bonds, so a formally empty shell has one too.", "What a shell has below the lowest energy that is counted, as in the 2s bands of N, O and F, is left out, so its count can be short.", "Energies are from the valence-band top, and states are counted down to −12 eV. A shell may have gaps between its marks, so its centre is a mean and needn't be a level. Weight in a distant band can pull a mark far out, and the centre too.", "The shares of the highest filled and the lowest empty state are means over any states that are degenerate with them. Those within 0.3 eV can differ, since a flatter band nearby can outweigh that state.", "The rest of the states lies in shells that aren't named, such as most elements' outer s, or in no orbital, as between the atoms.", "The remaining notes are on the crystal's structure and ground state.", "In a crystal of molecules, the gap in r²SCAN+rVV10 was typically 35 to 45% narrower than by G₀W₀ in our tests."], "values": {"filled_shells": {"C 2p": {"electrons_per_atom": 2.6, "centre_eV": -4.77, "lower_mark_eV": -8.8, "upper_mark_eV": -0.9}, "H 1s": {"electrons_per_atom": 0.7, "centre_eV": -6.04, "lower_mark_eV": -9.5, "upper_mark_eV": -2.0}, "O 2p": {"electrons_per_atom": 4.4, "centre_eV": -3.39, "lower_mark_eV": -8.0, "upper_mark_eV": -0.7}, "N 2p": {"electrons_per_atom": 1.8, "centre_eV": -7.83, "lower_mark_eV": -8.6, "upper_mark_eV": -6.5}, "S 3p": {"electrons_per_atom": 3.7, "centre_eV": -3.45, "lower_mark_eV": -7.6, "upper_mark_eV": -0.9}}, "shares_within_0.3_eV_of_the_valence_band_top_percent": {"O 2p": 71, "C 2p": 14, "H 1s": 8, "S 3p": 2, "the rest": 5}, "shares_within_0.3_eV_of_the_conduction_band_bottom_percent": {"O 2p": 38, "C 2p": 33, "N 2p": 15, "S 3p": 11, "the rest": 3}, "shares_of_the_highest_filled_state_percent": {"O 2p": 71, "C 2p": 15, "H 1s": 7, "S 3p": 2, "the rest": 5}, "shares_of_the_lowest_empty_state_percent": {"O 2p": 38, "C 2p": 34, "N 2p": 15, "S 3p": 10, "the rest": 3}}, "structure": {"cell": {"a": 11.252, "b": 13.846, "c": 3.758}, "sites": [["C", "4a", 0.0349, 0.114, 0], ["C", "4a", 0.096, 0.2038, 0.08], ["C", "4a", 0.1591, 0.3698, 0.1177], ["C", "4a", 0.2044, 0.2133, 0.2512], ["C", "4a", 0.2415, 0.3095, 0.274], ["H", "4a", 0.0725, 0.0488, 0.1252], ["H", "4a", 0.1779, 0.8353, 0.8986], ["H", "4a", 0.2541, 0.152, 0.3513], ["O", "4a", 0.0518, 0.8903, 0.3046], ["O", "4a", 0.0983, 0.515, 0.8991], ["O", "4a", 0.2532, 0.511, 0.2449], ["N", "4a", 0.1706, 0.472, 0.0862], ["S", "4a", 0.0371, 0.3126, 0.946]], "relaxed_in": "r²SCAN+rVV10", "starting_structure": "a measured one from the Crystallography Open Database"}, "ground_state": {"method": "r²SCAN+rVV10", "program": "our DFT code", "energy_above_hull_meV_per_atom": 523, "magnetic_order": "none"}, "run_times": {"this_property": ["Our DFT code, r²SCAN+rVV10 single point with density of states (52 atoms, 63 k-points, 300-point k-mesh for the density of states): 1.7 min on 16 vCPUs (AMD EPYC)."]}}